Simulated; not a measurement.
{"formula": "ZnSe", "space_group": "R3m", "property": "lattice thermal conductivity", "of": {"temperature_K": 600}, "method": {"name": "the phonons' Boltzmann equation with three-phonon, four-phonon and isotope scattering, and wave-like tunnelling between branches, on forces from r²SCAN", "program": "The DFT code, phono3py 4.13 and FourPhonon 1.3, with our own scripts for the force constants", "known_error": "In our tests near 300 K, some in PBEsol, crystals that were too anharmonic for this method or had imaginary modes came out at 0.3 to 4 times the measured value."}, "notes": ["An element's sites are numbered in the order in which the structure lists them.", "Wavevectors q are in the reciprocal axes of the conventional cell.", "The remaining notes are on the crystal's structure and ground state.", "The gap in r²SCAN is typically 20 to 30% too narrow, by our tests."], "caution": "Some of these results are doubtful; see the notes after them.", "values": {"conductivity_W_per_m_K": null}, "structure": {"cell": {"a": 4.002, "c": 29.531}, "sites": [["Zn", "3a", 0, 0, 0], ["Zn", "3a", 0, 0, 0.2224], ["Zn", "3a", 0, 0, 0.4446], ["Se", "3a", 0, 0, 0.0833], ["Se", "3a", 0, 0, 0.3054], ["Se", "3a", 0, 0, 0.5279]], "relaxed_in": "r²SCAN", "starting_structure": "a calculated one from the Alexandria database"}, "ground_state": {"method": "r²SCAN", "program": "dft", "energy_above_hull_meV_per_atom": 0, "magnetic_order": "none"}, "notes_on_the_results": {"notes": ["The conductivity isn't settled, since in displacements as large as thermal motion's at 600 K the cubic forces are 30.5% of the harmonic ones, and we trust force constants of the lattice at rest only up to 30%. Its phonons' widths are on average 2.6% of their frequencies. The fitted force constants give no imaginary phonon.", "The solution itself came to 6.92 W/(m K), as a mean over directions. That and the figures below may be far off, and count as no values. In our tests, crystals that were too anharmonic mostly came out at 0.4 to 0.9 times their measured conductivities, but CuI at 4 times. The force constants were fitted to the forces in 186 randomly displaced supercells, with Born charges found by perturbation theory with r²SCAN.", "By direction, the solution came to 6.89 W/(m K) in the plane of a and b, and 6.98 along c.", "The heat capacity is 1.80 MJ/(m³ K). In displacements as large as classical thermal motion's, the cubic forces are 31% of the harmonic ones. The strongest bonds set that figure, which says little of a loosely held atom. Over all the modes, most of which carry little heat, the phonons' widths are on average 2.6% of their frequencies, and would be 1.2% without four-phonon scattering. Four-phonon collisions make 27% of the scattering of those that carry the heat.", "Half of the heat is carried by phonons below 43 cm⁻¹, and nine tenths below 102, in a spectrum that reaches 248. Half is carried by free paths of over 52 nm, in modes that hold 1.2% of the heat capacity. Half is carried by phonons that are faster than 2.2 km/s, and half by those that live longer than 21 ps. These medians follow whichever modes still carry the heat, so more scattering can raise them.", "By frequency, in steps of 20 cm⁻¹ from zero, the shares of the heat are 16, 29, 20, 14, 10, 6 and 1%, with 4% above 140. By branch, counted from the lowest at each wavevector, the first 6 carry 23, 23, 21, 5, 4 and 5%, and the other 12 together 19%.", "These are the 8 modes with the largest shares of the heat on this mesh of 2,025 wavevectors, each with its number of equivalent wavevectors, its frequency, speed and lifetime, and their joint share: branch 3 at q = (1/15, 0, 0), ×6, 29 cm⁻¹, 4.5 km/s, 87 ps, 4.9%; branch 3 at q = (0, 1/15, 1/3), ×6, 32 cm⁻¹, 4.2 km/s, 63 ps, 2.6%; branch 3 at q = (1/15, 0, 1/3), ×6, 34 cm⁻¹, 4.5 km/s, 54 ps, 2.5%; branch 2 at q = (1/15, 0, 1/3), ×6, 18 cm⁻¹, 2.7 km/s, 150 ps, 2.4%; branch 2 at q = (0, 1/15, 1/3), ×6, 18 cm⁻¹, 2.5 km/s, 140 ps, 2.1%; branch 1 at q = (1/15, 0, 0), ×6, 14 cm⁻¹, 2.2 km/s, 140 ps, 1.8%; branch 2 at q = (1/15, 0, 0), ×6, 15 cm⁻¹, 2.2 km/s, 130 ps, 1.8%; branch 3 at q = (0, 0, 1/3), ×2, 18 cm⁻¹, 4.8 km/s, 130 ps, 1.6%. The modes nearest Γ also stand for the longer waves that the mesh misses, so their shares, and those of the lowest frequencies, depend on the mesh. The four-phonon rates are sampled at random, so the lifetime and share of a mode that is scattered mostly that way can be far off.", "It would be 45% higher without four-phonon scattering, 2% higher with one isotope of each element, and 2% lower by relaxation times, which treat every collision as resisting the flow. Tunnelling between modes gives 2% of it, or 0.14 W/(m K), which is left out of the shares of the heat above. Our own correction for the longest sound waves, which phono3py's mesh samples poorly, gives 10% of the conductivity. In grains of 100 nm, whose walls scatter every phonon, it is 4.05 W/(m K), or 59% as much. That includes 0.14 W/(m K) of tunnelling, which was calculated again with the walls' scattering added to the modes' widths. Of the heat in those grains, tunnelling aside, half is carried below 62 cm⁻¹ and nine tenths below 113, and the lowest three branches carry 51%. With tunnelling, the conductivity within such a grain is 4.15 W/(m K) along a, 4.15 along b and 3.87 along c.", "By the fitted force constants, the lowest optical mode at Γ is 51 cm⁻¹, moving the atoms mostly perpendicular to c, with 50% of its kinetic energy on Zn (27% on Zn3 and 23% on Zn1) and 50% on Se (26% on Se1 and 23% on Se2); and the lowest mode of the waves that double the cell, at q = (0, 0, 3/2), is 33 cm⁻¹, moving the atoms mostly perpendicular to c, with 53% of its kinetic energy on Se (31% on Se2 and 22% on Se3) and 47% on Zn (26% on Zn1 and 21% on Zn2). Under 40 cm⁻¹ the fit can be off by tens of cm⁻¹, and can hide a weak instability. A mode can be low because its atoms are heavy, so these shares needn't show which atom is held most loosely.", "A separate calculation of its harmonic spectrum, by frozen waves, found no imaginary mode at its own wavevectors."]}, "run_times": {"this_property": ["Drawing of randomly displaced supercells: 1 s on 4 vCPUs (Intel Xeon).", "r²SCAN single point, 182 runs: from 14 s (18 atoms, 18 k-points) to 31 s (30 atoms, 12 k-points) on 4 vCPUs (AMD EPYC), summing to 63 min.", "r²SCAN single point, 8 runs: from 12 s (18 atoms, 48 k-points) to 21 s (30 atoms, 36 k-points) on 16 vCPUs (AMD EPYC), summing to 2.1 min.", "r²SCAN DFPT permittivity and Born charges with their ground state (6 atoms, 121 k-points, 392-point k-mesh for the density and further k-points of its own for the field's response): 71 s on 4 vCPUs (AMD EPYC).", "phono3py and FourPhonon, phonon Boltzmann transport with three-phonon scattering and randomly sampled four-phonon processes, after a fit of force constants to given forces (6 atoms, 2,025 three-phonon q-points): 2.8 min on 16 vCPUs (Intel Xeon).", "Together these used 5.6 vCPU-hours."]}}